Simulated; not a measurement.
{"material": "amorphous SiO₂/largely crystalline HfO₂ with an oxide layer of 50% W and 50% Zr, at 10.9×10¹⁴ cations/cm²", "family": "thinner and thicker dipole layers between amorphous silica and largely crystalline hafnia", "design": {"dopant": "Zr", "codopant": "W", "share": 50, "cations": 12}, "added_cations_1e14_per_cm2": {"W": 5.44, "Zr": 5.44}, "method": "Learned potentials made this structure. NEP89 quenched the two films, and PET-MAD relaxed them, and then, with every mass set to 25 u, melted the middle of the stack at 5000 K, held it at 3200 K for 4.5 ps, cooled it to 1400 K in 9 ps and then to 100 K, and relaxed it. r²SCAN at 500 eV (PAW, Γ point, dipole correction) then relaxed it for up to 12 steps, towards 0.12 eV/Å. Atoms tagged 0 stayed where the potentials put them, and those tagged 2 moved as one body. The undoped stacks' and crystalline oxides' values were calculated beforehand in the DFT code, with the same PAW files. A threshold shift is the vacuum step of a blank, which is the same stack with a layer of HfO₂, less this stack's. The blank's layer has as many cations as this one. What HSE06 adds to the blank is taken from a blank with eight. No cell was tested for whether bonds still join the silica to the hafnia.", "check_against_measurements": "At this dose the method failed its check. With La, Al and Y, mean shifts from the blank were 0.37 V off, where predicting no shift gives 0.29, though the three came out in the measured order. From the stack with no layer, which wasn't the check's zero, they were 0.20 V off. The measured values were interpolated or scaled from other doses, and the other elements and quantities are unchecked at this one. No measured shift was compared for W. No measured shift was compared for Zr.", "limits": "There is no silicon channel, gate metal or fixed charge, and the layer was put at the interface by hand. The potentials have no explicit long-range electrostatics. PET-MAD's energies favour large dipoles more than r²SCAN's do, so it probably exaggerates differences between layers. The slab's free faces can set its gap. The melt's height is fixed by an assumed volume for each oxide, which the added thickness mostly repeats.", "note": "This is one small glass. Its step scatters from glass to glass by 0.6 to 1.2 V, depending on the layer, so only the mean of many is a prediction. A state's shares are as the DFT code divides it among the atoms, and another division would give other shares.", "zero_of_the_shifts": "The blank only adds HfO₂ to HfO₂, which should shift nothing, yet its vacuum step lies 0.41 ± 0.05 V from that of the stack with no layer, for an unknown cause. So the zero of these shifts is unsure by about that much, and those from the blank were mostly more negative than the measured ones. This layer's mean shift is negative from the blank and positive from the stack with no layer, so the calculation doesn't show which way it moves a threshold.", "threshold_shift_of_all_cells_V": {"mean": -0.16, "standard_error": 0.068, "cells": 128, "mean_from_the_stack_with_no_layer": 0.25}, "r2SCAN": {"vacuum_step_hafnia_less_silica_eV": -1.838, "slab_gap_eV": 3.39, "highest_filled_state_shares": {"Si": 0.0, "O": 0.94, "Hf": 0.05, "Zr": 0.01, "W": 0.01}, "lowest_empty_state_shares": {"Si": 0.0, "O": 0.4, "Hf": 0.03, "Zr": 0.03, "W": 0.52}, "threshold_shift_V": 0.112, "largest_force_left_eV_per_angstrom": 0.074, "dopants": {"W": {"effective_coordination_number": 4.26, "oxygen_bond_angstrom": 1.813, "share_of_its_oxygens_on_Si": 0.19, "share_of_its_oxygens_on_Hf": 0.31}, "Zr": {"effective_coordination_number": 5.66, "oxygen_bond_angstrom": 2.114, "share_of_its_oxygens_on_Si": 0.24, "share_of_its_oxygens_on_Hf": 0.42}}, "Si_O_Si_bridges": 41, "oxygens_on_one_Si": 14, "O_O_bonds": 0}, "structure_from_the_learned_potentials": {"cell_angstrom": [10.5, 10.5, 32.0], "elements": "Si Si O O O O Si Si O Si Si Si O O Si O O O O O Si Si Si O Si Si O O Si Si O Si O O O O O Si Si O O O O O O O O O O O Si O Si O O O Si O O O Si O O O O O O O O Si Si O O O O O O O O Hf Hf O Hf Hf O O Hf O O Hf Hf O O O Hf O O O O O O O Hf O O Hf Hf Hf Hf O O Hf Hf O O O Hf Hf O O O O O O Hf O O Hf Hf O O O O Hf O O Hf O O O Hf O Hf O O Zr O O O W O O O O O O W O O O O O Zr O O W O O O O Zr O W Zr Zr W O O O W O O O O Zr O", "tags": "010100010111011111010101011000001110111100011011101101011010000110011010122222112222222112211212121211111112222112212221112122121212211111221111111111111111111111111111111111111111111111", "positions_angstrom": [[0.085, 1.847, 6.444], [1.082, 8.167, 9.447], [5.733, 1.923, 9.106], [1.843, 1.095, 11.216], [9.48, 2.924, 5.812], [9.494, 8.159, 6.383], [8.336, 3.964, 6.439], [0.878, 10.333, 11.563], [6.788, 7.422, 6.154], [3.233, 1.931, 11.477], [6.901, 1.603, 10.195], [4.465, 10.258, 12.964], [6.843, 3.628, 5.865], [2.755, 6.643, 11.437], [4.075, 7.583, 11.443], [3.013, 2.698, 12.9], [3.17, 3.665, 15.392], [0.677, 7.358, 12.931], [8.656, 5.58, 6.335], [5.254, 6.763, 12.176], [0.212, 9.227, 6.735], [9.635, 4.639, 11.297], [4.4, 2.756, 8.711], [8.845, 3.927, 12.538], [8.275, 7.118, 6.815], [8.835, 7.145, 9.88], [1.435, 9.065, 10.722], [4.267, 8.167, 5.372], [3.259, 9.254, 6.122], [3.869, 7.798, 8.491], [1.657, 8.867, 6.011], [5.261, 3.991, 6.126], [7.192, 2.316, 13.871], [8.592, 5.777, 10.731], [6.955, 3.838, 16.153], [4.216, 2.88, 5.5], [3.813, 8.92, 12.304], [3.733, 4.752, 18.539], [5.826, 6.129, 13.512], [3.608, 2.89, 10.168], [1.594, 2.156, 5.894], [10.28, 0.24, 6.248], [2.362, 7.375, 8.918], [4.61, 7.901, 9.932], [3.026, 3.33, 18.397], [8.092, 7.309, 8.436], [8.315, 1.597, 9.415], [4.485, 0.882, 11.743], [6.815, 2.806, 11.292], [3.715, 9.208, 7.693], [7.304, 3.446, 12.679], [8.369, 8.431, 10.696], [5.203, 6.975, 6.051], [6.366, 4.656, 13.149], [8.313, 3.641, 8.02], [9.832, 0.118, 11.133], [8.407, 9.862, 11.444], [0.012, 2.103, 8.045], [10.441, 7.067, 9.692], [4.516, 6.73, 7.491], [3.172, 1.799, 6.171], [5.078, 5.465, 5.426], [3.427, 1.845, 7.782], [0.595, 5.077, 11.8], [9.931, 3.577, 10.126], [3.462, 0.288, 5.615], [4.916, 3.97, 7.738], [5.78, 9.823, 13.792], [7.066, 0.177, 10.967], [9.313, 2.744, 8.913], [1.624, 6.118, 12.479], [0.502, 9.185, 8.353], [7.731, 1.808, 18.022], [4.322, 4.316, 24.815], [1.845, 2.56, 26.573], [4.654, 6.065, 26.627], [9.904, 2.558, 26.627], [1.846, 6.063, 26.574], [6.725, 9.72, 18.775], [8.906, 7.897, 21.935], [3.211, 9.562, 25.1], [7.094, 9.564, 26.571], [5.799, 7.811, 26.201], [0.548, 4.308, 26.202], [4.322, 0.813, 24.816], [1.794, 7.813, 24.614], [0.547, 7.809, 26.201], [7.208, 6.235, 18.244], [8.217, 2.327, 22.965], [0.55, 0.808, 26.203], [8.462, 9.561, 25.1], [0.46, 4.51, 19.538], [7.573, 7.431, 20.536], [9.574, 0.81, 24.815], [4.096, 4.497, 22.065], [7.044, 7.809, 24.614], [3.01, 2.771, 22.945], [1.845, 9.56, 26.573], [0.669, 10.012, 21.806], [7.096, 6.064, 26.574], [5.702, 3.144, 22.506], [9.736, 1.517, 20.211], [9.388, 3.507, 19.919], [9.541, 9.789, 17.835], [7.229, 0.973, 20.962], [2.144, 7.765, 22.41], [7.536, 4.366, 22.452], [3.211, 6.065, 25.1], [5.797, 0.811, 26.202], [4.653, 9.561, 26.627], [7.092, 2.56, 26.572], [0.987, 3.865, 22.69], [10.212, 0.637, 16.408], [9.905, 6.059, 26.625], [1.794, 4.312, 24.617], [8.242, 0.403, 15.628], [8.461, 2.558, 25.101], [8.462, 6.06, 25.1], [4.651, 2.565, 26.628], [8.659, 5.697, 15.707], [9.669, 4.157, 21.846], [9.233, 9.274, 20.342], [9.572, 4.307, 24.816], [3.422, 0.406, 14.018], [3.212, 2.564, 25.1], [7.044, 0.811, 24.616], [9.832, 6.995, 18.775], [5.796, 4.313, 26.203], [9.52, 0.736, 22.057], [7.042, 4.313, 24.617], [8.387, 6.15, 22.976], [1.794, 0.814, 24.615], [9.573, 7.81, 24.813], [6.138, 1.266, 22.68], [7.524, 4.273, 20.395], [2.982, 9.468, 22.992], [8.284, 8.178, 18.512], [4.946, 7.425, 19.336], [4.323, 7.813, 24.813], [9.904, 9.559, 26.626], [2.434, 0.774, 22.185], [3.232, 6.142, 23.026], [6.237, 5.998, 19.997], [8.486, 9.635, 22.934], [3.639, 7.629, 16.901], [0.953, 6.398, 19.702], [5.096, 1.582, 19.047], [0.898, 1.116, 17.968], [1.646, 7.373, 15.35], [6.707, 0.918, 19.181], [0.995, 1.857, 14.882], [2.183, 0.787, 20.186], [4.88, 6.002, 14.859], [2.158, 4.613, 21.371], [4.52, 4.725, 20.002], [7.27, 8.087, 16.605], [7.219, 2.104, 15.712], [3.133, 1.258, 16.371], [2.596, 5.949, 18.485], [5.745, 1.344, 16.094], [4.733, 5.184, 17.331], [5.872, 5.595, 22.002], [7.421, 9.063, 14.652], [8.366, 9.587, 13.01], [4.494, 0.7, 21.936], [3.417, 8.117, 18.587], [0.836, 4.852, 16.334], [3.802, 9.836, 18.507], [9.469, 8.279, 14.956], [0.888, 9.912, 13.131], [3.003, 1.376, 18.337], [0.302, 7.109, 21.713], [9.636, 4.399, 16.399], [6.587, 6.104, 16.347], [0.404, 10.158, 19.458], [0.619, 8.521, 14.435], [1.509, 8.536, 18.767], [2.39, 5.529, 13.757], [0.964, 9.87, 15.677], [2.729, 2.032, 14.744], [6.952, 7.046, 14.233], [9.028, 4.227, 18.026], [0.601, 1.95, 22.535], [2.728, 7.542, 20.579], [2.946, 5.728, 15.637], [9.354, 2.654, 15.862]]}, "structure_after_r2SCAN": {"cell_angstrom": [10.5, 10.5, 32.0], "elements": "Si Si O O O O Si Si O Si Si Si O O Si O O O O O Si Si Si O Si Si O O Si Si O Si O O O O O Si Si O O O O O O O O O O O Si O Si O O O Si O O O Si O O O O O O O O Si Si O O O O O O O O Hf Hf O Hf Hf O O Hf O O Hf Hf O O O Hf O O O O O O O Hf O O Hf Hf Hf Hf O O Hf Hf O O O Hf Hf O O O O O O Hf O O Hf Hf O O O O Hf O O Hf O O O Hf O Hf O O Zr O O O W O O O O O O W O O O O O Zr O O W O O O O Zr O W Zr Zr W O O O W O O O O Zr O", "tags": "010100010111011111010101011000001110111100011011101101011010000110011010122222112222222112211212121211111112222112212221112122121212211111221111111111111111111111111111111111111111111111", "positions_angstrom": [[0.085, 1.847, 6.444], [1.106, 8.201, 9.454], [5.733, 1.923, 9.106], [1.826, 1.202, 11.157], [9.48, 2.924, 5.812], [9.494, 8.159, 6.383], [8.336, 3.964, 6.439], [0.893, 10.413, 11.484], [6.788, 7.422, 6.154], [3.213, 2.028, 11.43], [6.886, 1.646, 10.214], [4.471, 10.402, 12.954], [6.843, 3.628, 5.865], [2.733, 6.782, 11.455], [4.061, 7.711, 11.445], [2.996, 2.844, 12.827], [3.263, 3.854, 15.315], [0.622, 7.487, 12.921], [8.656, 5.58, 6.335], [5.256, 6.887, 12.144], [0.212, 9.227, 6.735], [9.646, 4.677, 11.265], [4.4, 2.756, 8.711], [8.864, 3.959, 12.508], [8.275, 7.118, 6.815], [8.826, 7.183, 9.885], [1.516, 9.152, 10.678], [4.267, 8.167, 5.372], [3.259, 9.254, 6.122], [3.869, 7.798, 8.491], [1.657, 8.867, 6.011], [5.261, 3.991, 6.126], [7.139, 2.487, 13.888], [8.585, 5.796, 10.704], [6.998, 4.093, 16.108], [4.216, 2.88, 5.5], [3.829, 9.039, 12.335], [3.767, 5.057, 18.501], [5.862, 6.289, 13.477], [3.605, 2.974, 10.137], [1.594, 2.156, 5.894], [10.28, 0.24, 6.248], [2.362, 7.375, 8.918], [4.591, 7.99, 9.93], [3.098, 3.625, 18.313], [8.092, 7.309, 8.436], [8.31, 1.631, 9.455], [4.467, 0.99, 11.709], [6.785, 2.87, 11.297], [3.715, 9.208, 7.693], [7.302, 3.558, 12.653], [8.312, 8.45, 10.711], [5.203, 6.975, 6.051], [6.441, 4.834, 13.099], [8.313, 3.641, 8.02], [9.844, 0.118, 11.029], [8.415, 9.904, 11.407], [0.012, 2.103, 8.045], [10.44, 7.144, 9.766], [4.516, 6.73, 7.491], [3.172, 1.799, 6.171], [5.078, 5.465, 5.426], [3.427, 1.845, 7.782], [0.584, 5.175, 11.784], [9.956, 3.61, 10.102], [3.462, 0.288, 5.615], [4.916, 3.97, 7.738], [5.812, 10.024, 13.766], [7.058, 0.219, 10.979], [9.313, 2.744, 8.913], [1.574, 6.254, 12.459], [0.502, 9.185, 8.353], [7.766, 2.089, 17.958], [4.306, 4.766, 24.745], [1.829, 3.01, 26.503], [4.638, 6.516, 26.557], [9.888, 3.008, 26.558], [1.83, 6.513, 26.504], [6.768, 10.012, 18.728], [8.905, 8.298, 21.855], [3.196, 10.012, 25.03], [7.078, 10.014, 26.502], [5.783, 8.262, 26.132], [0.532, 4.758, 26.133], [4.306, 1.264, 24.746], [1.778, 8.263, 24.544], [0.531, 8.259, 26.132], [7.262, 6.523, 18.188], [8.218, 2.76, 22.891], [0.534, 1.259, 26.133], [8.446, 10.011, 25.03], [0.516, 4.765, 19.458], [7.575, 7.774, 20.463], [9.558, 1.26, 24.745], [4.097, 4.94, 22.017], [7.028, 8.259, 24.545], [2.974, 3.236, 22.86], [1.829, 10.011, 26.503], [0.661, 10.417, 21.746], [7.08, 6.514, 26.504], [5.694, 3.567, 22.474], [9.732, 1.881, 20.136], [9.394, 3.866, 19.85], [9.579, 10.046, 17.765], [7.23, 1.33, 20.915], [2.149, 8.203, 22.333], [7.538, 4.788, 22.376], [3.195, 6.515, 25.03], [5.781, 1.262, 26.132], [4.638, 10.012, 26.557], [7.076, 3.011, 26.502], [0.967, 4.304, 22.624], [10.253, 0.87, 16.317], [9.889, 6.509, 26.555], [1.778, 4.762, 24.547], [8.249, 0.631, 15.594], [8.445, 3.009, 25.031], [8.446, 6.51, 25.03], [4.636, 3.015, 26.558], [8.724, 5.937, 15.624], [9.668, 4.597, 21.76], [9.23, 9.639, 20.274], [9.556, 4.758, 24.746], [3.445, 0.582, 14.007], [3.196, 3.014, 25.03], [7.028, 1.261, 24.546], [9.859, 7.281, 18.832], [5.781, 4.763, 26.134], [9.516, 1.146, 21.99], [7.026, 4.763, 24.547], [8.383, 6.576, 22.918], [1.778, 1.264, 24.545], [9.557, 8.261, 24.743], [6.116, 1.692, 22.608], [7.514, 4.63, 20.336], [2.974, 9.916, 22.926], [8.328, 8.463, 18.452], [4.948, 7.748, 19.269], [4.307, 8.264, 24.744], [9.888, 10.009, 26.557], [2.417, 1.203, 22.098], [3.253, 6.596, 22.976], [6.245, 6.35, 19.912], [8.502, 10.04, 22.87], [3.651, 7.927, 16.846], [1.008, 6.663, 19.711], [5.129, 1.876, 18.994], [0.913, 1.381, 17.88], [1.698, 7.577, 15.29], [6.736, 1.21, 19.128], [1.01, 2.117, 14.81], [2.177, 1.135, 20.11], [4.9, 6.162, 14.81], [2.11, 5.143, 21.327], [4.522, 5.05, 19.976], [7.297, 8.331, 16.552], [7.233, 2.329, 15.729], [3.116, 1.469, 16.319], [2.625, 6.245, 18.452], [5.752, 1.603, 16.157], [4.804, 5.484, 17.332], [5.87, 6.005, 21.937], [7.449, 9.279, 14.635], [8.43, 9.706, 12.99], [4.47, 1.173, 21.851], [3.421, 8.441, 18.512], [0.887, 5.044, 16.268], [3.845, 10.155, 18.453], [9.496, 8.472, 14.986], [0.904, 10.049, 13.065], [3.036, 1.664, 18.264], [0.312, 7.523, 21.679], [9.676, 4.633, 16.327], [6.626, 6.321, 16.301], [0.414, 10.481, 19.391], [0.627, 8.702, 14.398], [1.522, 8.846, 18.722], [2.343, 5.66, 13.735], [0.995, 10.087, 15.6], [2.751, 2.235, 14.676], [6.957, 7.241, 14.21], [9.048, 4.539, 17.955], [0.598, 2.382, 22.433], [2.752, 7.893, 20.529], [2.958, 5.909, 15.563], [9.357, 2.876, 15.837]]}, "run_times": ["melt and quench of 2 cells with the learned potential PET-MAD, 64 runs (186 atoms): 4,592 to 6,851 s each on 4 vCPUs (AMD EPYC).", "r²SCAN relaxation, 128 runs (186 atoms): 148 to 1,033 s each on 16 vCPUs (AMD EPYC, Intel Xeon).", "HSE06 single point, 4 runs (186 atoms): 611 to 1,264 s each on 16 vCPUs (AMD EPYC, Intel Xeon)."]}